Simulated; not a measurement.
{"formula": "Zr3Pt3In2Al", "space_group": "Amm2", "property": "orbital make-up of the electronic states", "method": {"name": "r²SCAN, with Löwdin's projections of the states", "program": "our DFT code", "known_error": "In our tests on 61 crystals, our DFT code and VASP agreed within 0.05 eV on a centre and 1 point on a share nine times in ten, but another choice of orbitals often changes a share by 10 to 60% of itself, and typically moves a centre by 0.1 eV, or by 0.3 for an early metal's d and 0.7 for a metal's p."}, "notes": ["Our DFT code projects the states on free atoms' orbitals, made orthogonal by Löwdin's method, and our own script averages over energy, so counts and shares are approximate.", "A shell's centre is the mean energy of the middle 80% of its filled states, over all its element's atoms, and its marks are the means around their 10% and 90% points. Its count includes its share of the bonds, so a formally empty shell has one too.", "Energies are from the Fermi level, and states are counted down to −12 eV, or −17 for Zr 4d, In 5s, In 5p and Al 3p. A shell may have gaps between its marks, so its centre is a mean and needn't be a level. Weight in a distant band can pull a mark far out, and the centre too.", "Densities of states are of both spins, and are converged to about 5%, except beside narrow peaks and in dips. Those at the Fermi level are averaged over about 0.1 eV, so beside a steep edge they take in its tail.", "The rest of the states lies in shells that aren't named, such as most elements' outer s, or in no orbital, as between the atoms. Most metals' empty p shells aren't projected on, so their neighbours' counts and shares take in part of that weight.", "These states are calculated without spin–orbit coupling, which would split In 5p and Pt 5d."], "values": {"filled_shells": {"Zr 4d": {"electrons_per_atom": 2.9, "centre_eV": -2.72, "lower_mark_eV": -5.8, "upper_mark_eV": -0.5}, "Pt 5d": {"electrons_per_atom": 8.9, "centre_eV": -4.2, "lower_mark_eV": -5.4, "upper_mark_eV": -2.7}, "In 5s": {"electrons_per_atom": 1.1, "centre_eV": -6.5, "lower_mark_eV": -8.8, "upper_mark_eV": -2.3}, "In 5p": {"electrons_per_atom": 2.4, "centre_eV": -3.18, "lower_mark_eV": -6.7, "upper_mark_eV": -0.7}, "Al 3p": {"electrons_per_atom": 2.3, "centre_eV": -3.57, "lower_mark_eV": -6.7, "upper_mark_eV": -0.8}}, "states_at_the_fermi_level_per_eV_per_atom": 0.24, "mean_states_per_eV_per_atom_in_ranges_from_the_fermi_level": {"−1.5 to 0 eV": 0.55, "−0.3 to 0 eV": 0.25, "0 to 0.3 eV": 0.3, "0 to 1.5 eV": 0.68}, "shares_at_the_fermi_level_percent": {"Zr 4d": 56, "Pt 5d": 14, "In 5p": 11, "Al 3p": 4, "In 5s": 1, "the rest": 13}, "states_at_the_fermi_level_per_eV_per_atom_of_its_element": {"Zr 4d": 0.4, "Pt 5d": 0.1, "In 5s": 0.012, "In 5p": 0.12, "Al 3p": 0.089}}, "structure": {"cell": {"a": 3.68, "b": 12.815, "c": 7.256}, "sites": [["Zr", "2a", 0, 0, 0], ["Zr", "4d", 0, 0.1955, 0.387], ["Pt", "2a", 0, 0, 0.5699], ["Pt", "4e", 0.5, 0.1602, 0.1068], ["In", "4e", 0.5, 0.1324, 0.7264], ["Al", "2b", 0.5, 0, 0.3328]], "relaxed_in": "r²SCAN", "starting_structure": "a calculated one from the Open Quantum Materials Database"}, "ground_state": {"method": "r²SCAN", "program": "our DFT code", "energy_above_hull_meV_per_atom": 0, "magnetic_order": "none"}, "notes_on_the_results": {"notes": ["Within 1.5 eV of the Fermi level the density of states, per eV and atom and averaged over about 0.1 eV, is highest (1.16) at +0.85 eV. It stays above half of that from +0.63 to +1.28 eV. Within 1.5 eV of the Fermi level it is lowest (0.23) at −0.10 eV."]}, "run_times": {"this_property": ["Our DFT code, r²SCAN single point with density of states (9 atoms, 360 k-points, 2,178-point k-mesh for the density of states): 47 s on 16 vCPUs (AMD EPYC)."]}}